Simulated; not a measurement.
{"formula": "YPt2Al5", "space_group": "Immm", "property": "plasma frequency and Fermi velocity", "method": {"name": "r²SCAN", "program": "The DFT code and BoltzTraP2 26.3.1", "known_error": "In our tests on 28 metals, its plasma frequencies missed the measured ones by 13% in the median and were mostly too high, most of all in the magnets Fe and FeSn, at 1.7 and 2.6 times the measured."}, "notes": ["BoltzTraP2 interpolated the bands from 268 irreducible k-points. The sums over the Fermi surface are at 300 K, without spin–orbit coupling. The plasma frequency is Drude's, unscreened. All electrons are taken to have one mean free path λ, which isn't calculated. Correlations that make electrons heavier are left out."], "structure": {"cell": {"a": 3.997, "b": 7.388, "c": 9.659}, "sites": [["Y", "2a", 0, 0, 0], ["Pt", "4j", 0.5, 0, 0.2493], ["Al", "2d", 0.5, 0, 0.5], ["Al", "8l", 0, 0.1879, 0.3486]], "relaxed_in": "r²SCAN", "starting_structure": "a calculated one from the Alexandria database"}, "values": {"plasma_frequency_eV": 5.12, "rms_fermi_velocity_1e5_m_per_s": 8.31, "resistivity_times_mean_free_path_1e-16_ohm_m2": 16.2, "lowest_plasma_frequency_eV": 4.93, "highest_plasma_frequency_eV": 5.26, "resistivity_times_mean_free_path_along_best_axis_1e-16_ohm_m2": 15.4, "resistivity_times_mean_free_path_along_worst_axis_1e-16_ohm_m2": 17.5}, "ground_state": {"method": "r²SCAN", "program": "dft", "energy_above_hull_meV_per_atom": 86, "magnetic_order": "none"}, "notes_on_the_results": {"notes": ["The plasma frequency is 5.26 eV along c, 5.16 along a and 4.93 along b, with a root mean square of 5.12. On their own k-mesh, these sums have 0.26 states per eV and atom at the Fermi level.", "The resistivity times λ is 15.4 × 10⁻¹⁶ Ω m² along a, 15.9 along c and 17.5 along b, with a harmonic mean of 16.2."]}, "run_times": {"this_property": ["r²SCAN single point with band energies (8 atoms, 320 k-points, bands at 98 k-points): 7 s on 4 vCPUs (AMD EPYC).", "r²SCAN single point with band energies, 2 runs (8 atoms, 320 k-points): 7 s (bands at 268 k-points) and 9 s (bands at 320 k-points) on 16 vCPUs (AMD EPYC).", "BoltzTraP2, band interpolation and Boltzmann transport, 2 runs (8 atoms, 5 bands): 9 s (98 irreducible k-points) and 9 s (268 irreducible k-points) on 4 vCPUs (AMD EPYC).", "Together these used 5.9 vCPU-minutes."]}}